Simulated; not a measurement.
{"formula": "Na3Gd(CO3)3", "space_group": "Ama2", "property": "lattice thermal conductivity", "of": {"temperature_K": 300}, "method": {"name": "the phonons' Boltzmann equation with three-phonon, four-phonon and isotope scattering but none by spins, and wave-like tunnelling between branches, on forces from r²SCAN", "program": "The DFT code, and phono3py 4.13, with our own scripts for the force constants, the four-phonon rates and the isotopes' scattering", "known_error": "In our test of r²SCAN near 300 K on 7 crystals with such strongly damped phonons, it was typically a factor of 1.4 from the measured value, and mostly too low. None of those was a metal or a magnet, or held hydrogen. Our first tests had four-phonon rates from the quartic constants alone. With this record's method, on r²SCAN's or r²SCAN+rVV10's forces from the DFT code, 68 crystals' conductivities near 300 K lay a median of 12% above their measured values, and missed them by a factor of 1.3 on average. Most of those have no molecular ion."}, "notes": ["The conductivity is a mean over directions, for the perfect lattice as it is at 0 K, whether or not that survives to this temperature.", "The force constants were fitted to the forces in 70 randomly displaced supercells, with Born charges found by perturbation theory with PBEsol, on the crystal as relaxed in that.", "The forces are those of the ferromagnetic state that was calculated, at 0 K. Heat that the spins carry is left out, and so is their scattering of phonons. That scattering would lower the lattice's part, above all where the spins are disordered. In our test at 300 K, MnF₂, MnO and MnTe, and NiO and Fe₂O₃ with a U, came out at 0.7 to 1.4 times their measured conductivities, but Cr₂O₃ at 3.4 times.", "The strongest bonds set the cubic forces' share, which says little of a loosely held atom.", "The carriers' medians are weighted by the heat that each mode carries, and that of the free path needn't be the product of the other two. These medians follow whichever modes still carry the heat, so more scattering can raise them.", "Branches are counted from the lowest at each wavevector.", "The phonons' mesh has 150 wavevectors, and a listed mode's share of the heat is that of all its equivalent wavevectors together. The modes nearest Γ also stand for the longer waves that the mesh misses, so their shares, and those of the lowest frequencies, depend on the mesh.", "Tunnelling between branches is in the conductivity, and is left out of the shares of the heat and of the medians.", "An element's sites are numbered in the order in which the structure lists them.", "The heat capacity and the diffusivity too are the vibrations' alone.", "Wavevectors q are in the reciprocal axes of the conventional cell.", "The remaining notes are on the crystal's structure and ground state.", "The gap in r²SCAN is typically 20 to 30% too narrow, by our tests.", "r²SCAN can choose the wrong magnetic order, or give one to a crystal that really has none."], "caution": "Some of these results are doubtful; see the notes after them.", "values": {"conductivity_W_per_m_K": 1.2, "conductivity_by_axis_W_per_m_K": {"a": 1.3, "b": 1.2, "c": 1.1}, "isotopically_pure_conductivity_W_per_m_K": 1.2, "conductivity_in_100_nm_grains_W_per_m_K": 1.1, "conductivity_by_axis_within_one_100_nm_grain_W_per_m_K": {"a": 1.2, "b": 1.1, "c": 1.0}, "frequency_below_which_heat_is_carried_in_100_nm_grains_cm-1": {"50%": 56, "90%": 164}, "percent_of_heat_by_the_lowest_three_branches_in_100_nm_grains": 69, "lattice_thermal_diffusivity_mm2_per_s": 0.53, "isochoric_heat_capacity_MJ_per_m3_K": 2.28, "heat_carriers": {"median_free_path_nm": null, "median_speed_km_per_s": 2.7, "median_lifetime_ps": null, "percent_of_heat_capacity_that_carries_half_the_heat": null}, "frequency_below_which_heat_is_carried_cm-1": {"50%": 49, "90%": 141}, "percent_of_heat_by_frequency_cm-1": {"0 to 25": 8, "25 to 50": 44, "50 to 75": 25, "75 to 100": 9, "100 to 125": 3, "125 to 150": 2, "150 to 175": 2, "175 to 200": 2, "200 to 225": 1, "over 225": 5}, "percent_of_heat_by_branch": {"1": 24, "2": 25, "3": 24, "4": 4, "5": 4, "6": 2, "7 to 96": 17}, "modes_that_carry_the_most_heat": [{"branch": 3, "at": "q = (0, 0, 1/5)", "equivalent_wavevectors": 2, "frequency_cm-1": 45, "speed_km_per_s": 4.5, "lifetime_ps": null, "percent_of_heat": null}, {"branch": 3, "at": "q = (0, 1/3, 0)", "equivalent_wavevectors": 2, "frequency_cm-1": 61, "speed_km_per_s": 5.5, "lifetime_ps": null, "percent_of_heat": null}, {"branch": 3, "at": "q = (1/5, 0, 0)", "equivalent_wavevectors": 2, "frequency_cm-1": 42, "speed_km_per_s": 5.5, "lifetime_ps": null, "percent_of_heat": null}, {"branch": 1, "at": "q = (1/5, 0, 0)", "equivalent_wavevectors": 2, "frequency_cm-1": 20, "speed_km_per_s": 2.9, "lifetime_ps": null, "percent_of_heat": null}, {"branch": 2, "at": "q = (1/5, 0, 0)", "equivalent_wavevectors": 2, "frequency_cm-1": 20, "speed_km_per_s": 2.9, "lifetime_ps": null, "percent_of_heat": null}, {"branch": 1, "at": "q = (1/5, 0, 1/5)", "equivalent_wavevectors": 4, "frequency_cm-1": 33, "speed_km_per_s": 2.7, "lifetime_ps": null, "percent_of_heat": null}, {"branch": 2, "at": "q = (0, 1/3, 1/5)", "equivalent_wavevectors": 4, "frequency_cm-1": 38, "speed_km_per_s": 2.7, "lifetime_ps": null, "percent_of_heat": null}, {"branch": 1, "at": "q = (1/5, 1/3, 1/5)", "equivalent_wavevectors": 8, "frequency_cm-1": 39, "speed_km_per_s": 2.4, "lifetime_ps": null, "percent_of_heat": null}], "heat_capacity_weighted_anharmonic_linewidth_percent_of_frequency": 4.4, "cubic_forces_at_classical_thermal_displacements_percent_of_harmonic": 14, "four_phonon_percent_of_heat_carrying_phonons_scattering": 11, "tunnelling_percent_of_conductivity": 35}, "structure": {"cell": {"a": 9.917, "b": 10.948, "c": 7.088}, "sites": [["Na", "4a", 0, 0, 0], ["Na", "4b", 0.25, 0.0181, 0.3167], ["Na", "4b", 0.25, 0.2955, 0.4301], ["Gd", "4b", 0.25, 0.2279, 0.9291], ["C", "4b", 0.25, 0.0122, 0.702], ["C", "8c", 0.0013, 0.2947, 0.7563], ["O", "4b", 0.25, 0.0097, 0.8864], ["O", "4b", 0.25, 0.1169, 0.6215], ["O", "4b", 0.25, 0.4128, 0.108], ["O", "8c", 0.0119, 0.1935, 0.8447], ["O", "8c", 0.1093, 0.3589, 0.7303], ["O", "8c", 0.1134, 0.1662, 0.1982]], "relaxed_in": "r²SCAN", "starting_structure": "a measured one from the Crystallography Open Database"}, "ground_state": {"method": "r²SCAN", "program": "dft", "energy_above_hull_meV_per_atom": 0, "magnetic_order": "ferromagnetic", "kind_of_order_is_decided_in_this_method": false}, "notes_on_the_results": {"notes": ["The isotopes' scattering is by Tamura's formula, with each atom's density of modes from our own sum over 10,416 wavevectors, in place of phono3py's widths.", "The four-phonon rates are our own sum of the golden rule. Beside the quartic constants, their amplitude has the cubic ones in second order, which cancel much of the quartic term where stiff bonds swing.", "Resonances, which the three-phonon rates already count, are subtracted from the four-phonon ones, and a rate that then falls below zero is set to zero.", "The conductivity along b may not be converged, since the mesh of phonons has no more wavevectors along b than the coarser one that checks it.", "In a piezoelectric crystal single modes' lifetimes are sensitive to the dynamical quadrupoles, which are left out. So the listed modes have no lifetimes or shares of the heat, and only the speed is given for the carriers.", "The conductivity would be 10% higher without four-phonon scattering, and unchanged in the relaxation-time approximation.", "Our own correction for the longest sound waves, which phono3py's mesh samples poorly, gives 13% of the conductivity.", "The grains' walls are taken to scatter every phonon. The conductivity in grains includes 0.42 W/(m K) of tunnelling, which was calculated again with the walls' scattering added to the modes' widths. The values by axis within one grain include tunnelling.", "Tunnelling isn't calculated again for the mean values without four-phonon scattering and with one isotope of each element, but is held at 0.42 W/(m K).", "By the fitted force constants, the lowest optical mode at Γ is 74 cm⁻¹, with 56% of its kinetic energy on O (25% on O4 and 11% on O2), 21% on Gd, 12% on Na and 11% on C; and the lowest mode of the waves that double the cell, at q = (0, 1/2, 1/2), is 46 cm⁻¹, with 67% of its kinetic energy on O (23% on O4 and 12% on O2), 14% on Na and 12% on C. A mode can be low because its atoms are heavy, so these shares needn't show which atom is held most loosely.", "At 300 K its phonons are strongly damped. Heat then also shifts their frequencies, which is left out, and can change the value by a third or more.", "A separate calculation of its harmonic spectrum, by frozen waves, found no imaginary mode at its own wavevectors.", "The remaining notes are on the crystal's structure and ground state.", "The magnetic order is undecided, since the lowest states are too close to rank with confidence.", "The gap depends on the order: in r²SCAN and on the same k-points, another state, with opposed spins and no net moment, has a gap that is 0.06 eV wider."]}, "run_times": {"this_property": ["Drawing of randomly displaced supercells: 4 s on 4 vCPUs (AMD EPYC).", "r²SCAN single point, 74 runs (spin-polarised): from 14 s (128 atoms, 1 k-point) to 95 s (160 atoms, 6 k-points) on 16 vCPUs, summing to 40 min.", "PBEsol single point (32 atoms, 32 k-points, spin-polarised): 30 s on 4 vCPUs (AMD EPYC).", "PBEsol single point (32 atoms, 108 k-points, spin-polarised): 26 s on 16 vCPUs (AMD EPYC).", "PBEsol relaxation (32 atoms, 32 k-points, spin-polarised, 5 steps): 18 s on 16 vCPUs (AMD EPYC).", "PBEsol single point with band energies, 2 runs (32 atoms, 108 k-points, spin-polarised): 26 s (bands at 9 k-points) and 37 s (bands at 54 k-points) on 16 vCPUs (AMD EPYC).", "PBEsol DFPT permittivity and Born charges with their ground state (32 atoms, 32 k-points, further k-points of its own for the field's response, spin-polarised): 51 s on 16 vCPUs (AMD EPYC).", "phono3py and our own script, phonon Boltzmann transport with three-phonon scattering and randomly sampled four-phonon processes, after a fit of force constants to given forces (32 atoms, 150 three-phonon q-points): 22 min on 16 vCPUs (Intel Xeon).", "Together these used 17 vCPU-hours."]}}